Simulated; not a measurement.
{"formula": "NaSr2RuO6", "space_group": "P2_1/c", "property": "relaxed structure and formation energy", "method": {"name": "r²SCAN", "program": "dft", "known_error": "On oxides and halides in our tests, it missed measured formation enthalpies by 0.07 eV per atom and volumes by 1% on average. Its competing phases and elements may have used any of our builds. Put on one zero, their energies agreed within 0.13 meV per atom in nine of ten, but about one magnetic run in fifty ended in another state."}, "notes": ["A learned potential took the relaxation's first steps, and DFT finished it. No distortion of lower symmetry was looked for, except any that an order of spins or orbitals brings, so the crystal may be unstable against one.", "The hull is built from a list of measured and predicted phases of these elements, in the same method. Most of those were relaxed by a learned potential and then loosely by DFT, which in a few left the potential's cell as it was.", "In our tests the cohesive energies of 22 transition metals missed by 0.4 eV per atom on average, and a compound carries its elements' errors in proportion.", "The states at the Fermi level are averaged over about 0.1 eV.", "A label such as O1 counts that element's sites, in the structure's order.", "The formation energy is relative to bcc Na, fcc Sr (ferromagnetic in r²SCAN, unlike the real metal; the moments lower that metal by about 8 meV per Sr atom), hcp Ru and O₂ molecules.", "Our list of phases has no other structure of this formula, so none was compared.", "Without a U, r²SCAN can turn an insulating oxide or halide with moments into a metal.", "The calculation leaves out spin–orbit coupling, which is strong on Ru, and can change or remove the moments, and with them the order and any gap.", "r²SCAN can give a metal moments that are too large, or that the real one lacks, and can choose the wrong order."], "values": {"formation_energy_eV_per_atom": -2.002, "energy_above_hull_meV_per_atom": 29, "cohesive_energy_eV_per_atom": 4.8, "band_gap_eV": 0.0, "states_at_fermi_level_per_eV_per_atom": 0.43, "unenhanced_sommerfeld_coefficient_mJ_per_K2_per_mol_of_atoms": 1.0, "density_g_per_cm3": 4.95, "volume_Å3_per_atom": 13.25, "magnetic_order": "ferromagnetic", "kind_of_order_is_decided_in_this_method": true, "net_moment_μB_per_formula_unit": 1.0, "dimensions_of_bonding": 3, "is_polar": false, "nearest_neighbours_Å": {"Ru–O": 1.88, "Na–O": 2.25, "Sr–O": 2.5}, "neighbours": {"Na": "6 O (2 at 2.25, 2 at 2.28 and 2 at 2.31 Å) [NaO₆ octahedron]", "Sr": "8 O at 2.50 to 2.80 Å [1 more O at 3.22 Å]", "Ru": "6 O (4 at 1.88 and 2 at 1.89 Å) [RuO₆ octahedron]", "O1": "1 Ru at 1.89 Å, 1 Na at 2.28 Å and 3 Sr (1 at 2.50, 1 at 2.75 and 1 at 2.76 Å)", "O2": "1 Ru at 1.88 Å, 1 Na at 2.31 Å and 3 Sr (1 at 2.55, 1 at 2.72 and 1 at 2.80 Å)", "O3": "1 Ru at 1.88 Å, 1 Na at 2.25 Å and 2 Sr at 2.50 and 2.53 Å"}, "shortest_distances_of_other_pairs_Å": {"Na–Sr": 3.28, "Sr–Ru": 3.3, "Sr–Sr": 3.97}, "lowest_mixture_of_other_formulas": [{"formula": "NaSr3RuO6", "space_group": "R-3c", "share_of_atoms": 0.55, "formation_energy_eV_per_atom": -2.429, "structure_is_from": "the Materials Project"}, {"formula": "Sr4Ru2O9", "space_group": "P321", "share_of_atoms": 0.188, "formation_energy_eV_per_atom": -2.319, "structure_is_from": "the Materials Project"}, {"formula": "Na2RuO4", "space_group": "P2_1/c", "share_of_atoms": 0.175, "formation_energy_eV_per_atom": -1.469, "structure_is_from": "the Materials Project"}, {"formula": "O2", "space_group": "C2/m", "share_of_atoms": 0.087, "formation_energy_eV_per_atom": -0.028, "structure_is_from": "the Materials Project"}], "energy_above_that_mixture_meV_per_atom": 29}, "structure": {"cell": {"a": 5.647, "b": 5.827, "c": 9.825, "beta": 124.93}, "sites": [["Na", "2a", 0, 0, 0], ["Sr", "4e", 0.2362, 0.0535, 0.7477], ["Ru", "2d", 0.5, 0, 0.5], ["O", "4e", 0.1903, 0.1811, 0.4626], ["O", "4e", 0.2819, 0.7331, 0.4576], ["O", "4e", 0.3493, 0.0215, 0.2732]], "relaxed_in": "r²SCAN", "before_relaxation": {"source": "a calculated one from the Alexandria database", "space_group": "P2_1/c", "cell": {"a": 5.718, "b": 5.97, "c": 9.936, "beta": 125.01}, "sites": [["Na", "2a", 0, 0, 0], ["Sr", "4e", 0.2347, 0.0592, 0.7478], ["Ru", "2d", 0.5, 0, 0.5], ["O", "4e", 0.1856, 0.1776, 0.4593], ["O", "4e", 0.2779, 0.7323, 0.4502], ["O", "4e", 0.3602, 0.0286, 0.2742]]}}, "notes_on_the_results": {"notes": ["Through its 6 O, Na shares faces with 2 Sr, edges with 4 Sr, and corners with 2 Sr and 6 Ru. Through its 8 O, Sr shares faces with 1 Na and 1 Ru, edges with 2 Na, 4 Sr and 2 Ru, and corners with 1 Na, 6 Sr and 1 Ru. Through its 6 O, Ru shares faces with 2 Sr, edges with 4 Sr, and corners with 6 Na and 2 Sr.", "The relaxed crystal is itself among the listed phases, one from Alexandria."]}, "run_times": {"relaxation_and_ground_state": ["The learned potential PET-MAD, first guess at the structure, which DFT may not use (20 atoms): 14 s on 4 vCPUs (Intel Xeon).", "r²SCAN single point, 2 runs (20 atoms): 19 s (96 k-points, light settings) and 24 s (36 k-points, spin-polarised) on 4 vCPUs (Intel Xeon).", "r²SCAN single point, 15 runs (spin-polarised): from 8 s (20 atoms, 100 k-points, light settings) to 3.2 min (40 atoms, 200 k-points) on 16 vCPUs, summing to 11 min.", "r²SCAN relaxation, 3 runs (spin-polarised): from 88 s (20 atoms, 150 k-points, 10 steps) to 1.8 min (40 atoms, 80 k-points, 6 steps) on 16 vCPUs (Intel Xeon), summing to 4.7 min.", "r²SCAN single point with band energies, 2 runs (20 atoms, 400 k-points, spin-polarised): 72 s (bands at 15 k-points) and 92 s (bands at 226 k-points) on 16 vCPUs (Intel Xeon).", "Together these used 5.1 vCPU-hours."]}}